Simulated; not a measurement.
{"formula": "NaIn2PuBr6", "space_group": "R3", "property": "effective masses", "method": {"name": "r²SCAN+rVV10 without spin–orbit coupling or phonons, as the bare bands' conductivity masses, averaged over each edge's carriers at 300 K", "program": "The DFT code and BoltzTraP2 26.3.1"}, "notes": ["A carrier's mass is the harmonic mean over directions.", "The distance to the next band is the least at one k-point, among the states within 0.1 eV of the edge.", "The masses are averaged over magnetic domains.", "A density-of-states mass is that of one band with both spins which would hold as many carriers.", "The moments are held in their order, which a real crystal may have lost at 300 K. Another order, even of nearly the same energy, can halve or double a heavy mass.", "Values are capped at 50 mₑ. A heavier mass is only rough, and the interpolation's noise can make it far too light.", "In reality an actinide's 5f bands are much changed by spin–orbit coupling and by correlation, which are left out, so the figures for any edge that is made of them are only a rough guide.", "Coordinates of k are in the reciprocal axes of the conventional cell.", "The remaining notes are on the crystal's structure and ground state.", "A partly filled 5f shell has several states in r²SCAN, and a calculation can end in one that is up to 0.1 eV per atom above the lowest, with another gap and another ranking of the magnetic orders.", "r²SCAN puts the filled 5f levels of plutonium too high and the empty ones too low, so the real gap may be much wider than r²SCAN's, as it was by 1.5 to 2 eV in our tests of three dioxides.", "With spin–orbit coupling a gap in r²SCAN+rVV10 is usually too narrow, so it needn't be nearer the real one than the gap without.", "r²SCAN+rVV10 can choose the wrong magnetic order, or give one to a crystal that really has none."], "caution": "Some of these results are doubtful; see the notes after them.", "structure": {"cell": {"a": 7.937, "c": 18.821}, "sites": [["Na", "3a", 0, 0, 0], ["In", "3a", 0, 0, 0.2212], ["In", "3a", 0, 0, 0.7282], ["Pu", "3a", 0, 0, 0.5048], ["Br", "9b", 0.0099, 0.4157, 0.7616], ["Br", "9b", 0.0228, 0.6084, 0.2649]], "relaxed_in": "r²SCAN+rVV10", "starting_structure": "a calculated one from the Alexandria database"}, "values": {"electron_mass_mₑ": 28, "electron_masses_by_direction_mₑ": {"in the ab plane": 34, "along c": 21}, "electron_density_of_states_mass_mₑ": 9.9, "effective_density_of_conduction_states_at_300_K_per_cm3": 7.8e+20, "conduction_bottom_at": "zone-boundary point k = (0.5, 0, 0.5)", "distance_to_the_next_conduction_band_of_its_spin_eV": 0.0, "distance_to_the_conduction_bottom_of_the_other_spin_eV": 1.65, "hole_mass_mₑ": "over 50", "hole_masses_by_direction_mₑ": {"in the ab plane": "over 50", "along c": "over 50"}, "hole_density_of_states_mass_mₑ": 18, "effective_density_of_valence_states_at_300_K_per_cm3": 2e+21, "valence_top_at": "Γ", "distance_to_the_next_valence_band_of_its_spin_eV": 0.18, "distance_to_the_valence_top_of_the_other_spin_eV": 0.79}, "ground_state": {"method": "r²SCAN+rVV10", "program": "dft", "energy_above_hull_meV_per_atom": 39, "magnetic_order": "ferromagnetic", "kind_of_order_is_decided_in_this_method": false}, "notes_on_the_results": {"notes": ["Holes, whose edge lies at Γ: 990 mₑ in the ab plane and 620 along c, with a harmonic mean of 820. Their density-of-states mass, that of one band with both spins which would hold as many carriers as all their valleys do, is 18.4 mₑ. At the edge's own wavevector, the next band of its spin lies 0.21 eV lower. Among the states within 0.1 eV of the edge, that vertical distance falls to about 0.18 eV. The other spin's edge lies about 0.79 eV lower.", "HSE06 puts the valence top at zone-boundary point k = (0, 0, 1.5), so the holes' masses may differ from these.", "The gap of these bands, 1.06 eV, is well under HSE06's, 3.00, so their edges may be other states than the real ones, or have other shapes.", "The remaining notes are on the crystal's structure and ground state.", "The ground state's moments on plutonium are the spins alone, without the orbital moments that spin–orbit coupling brings. The real moments on plutonium, and their order, may be quite different, or they may vanish.", "The magnetic order is undecided, since the lowest states are too close to rank with confidence.", "A distortion to a lower symmetry strains the crystal by up to 0.4% and shifts atoms by up to 0.02 Å, which is averaged out in the structure that is given."], "on_the_method": {"known_error": "We have no test on magnets or on bands as narrow as its electrons' and holes', whose masses depend strongly on the functional, and whose real carriers often hop as small polarons."}}, "run_times": {"this_property": ["r²SCAN+rVV10 single point with band energies, 4 runs (10 atoms, 5×5×5 k-mesh, spin-polarised): from 6.6 min (bands at 320 k-points) to 9.5 min (bands at 106 k-points) on 16 vCPUs (Intel Xeon), summing to 32 min.", "BoltzTraP2, band interpolation and Boltzmann transport (10 atoms, 6 bands, 125 irreducible k-points): 4 s on 4 vCPUs (AMD EPYC).", "Together these used 8.5 vCPU-hours."]}}